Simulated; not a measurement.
{"formula": "Na4PbSi2S6", "space_group": "C2", "property": "spin–orbit splittings at the band edges", "method": {"name": "r²SCAN with spin–orbit coupling", "program": "dft", "known_error": "In our tests on 11 semiconductors with no atom heavier than tellurium, r²SCAN's split-off energies were typically 5% under the measured ones (in Carrier and Wei, arXiv:cond-mat/0403409), while its gaps are usually too narrow, and its spin splittings have had only one test against measurement (Sakano et al., arXiv:1205.3005)."}, "notes": ["The bands, and so the gap, were made self-consistent with spin–orbit coupling, with no atom moved.", "Coordinates of k are in the reciprocal axes of the conventional cell.", "The remaining notes are on the crystal's structure and ground state.", "The gap in r²SCAN is typically 20 to 30% too narrow, by our tests.", "With spin–orbit coupling a gap in r²SCAN is usually too narrow, so it needn't be nearer the real one than the gap without."], "values": {"r²SCAN_gap_without_the_coupling_eV": 2.67, "r²SCAN_gap_with_the_coupling_eV": 2.15, "valence_top_at": "near k = (0, 0.08, 0.5)", "conduction_bottom_at": "near k = (0.31, 1, −0.15)", "valence_spin_splitting_meV": 2, "valence_spin_splitting_coefficient_α_eV_Å": "under 0.05", "conduction_spin_splitting_meV": 570}, "structure": {"cell": {"a": 6.771, "b": 11.683, "c": 7.647, "beta": 107.28}, "sites": [["Na", "2a", 0, 0, 0], ["Na", "2a", 0, 0.321, 0], ["Na", "2a", 0, 0.6447, 0], ["Na", "2b", 0, 0.4882, 0.5], ["Pb", "2b", 0, 0.1575, 0.5], ["Si", "4c", 0.0514, 0.8223, 0.659], ["S", "4c", 0.2184, 0.8237, 0.251], ["S", "4c", 0.2306, 0.6703, 0.7485], ["S", "4c", 0.2355, 0.9723, 0.75]], "relaxed_in": "r²SCAN", "starting_structure": "a calculated one from the Open Quantum Materials Database"}, "ground_state": {"method": "r²SCAN", "program": "dft", "energy_above_hull_meV_per_atom": 0, "magnetic_order": "none"}, "notes_on_the_results": {"notes": ["Without the coupling, neither edge is a threefold level that lies clear of the other bands, so no split-off energy is given.", "Spins at the valence edge: the band's two branches lie 1.6 meV apart. The edge lies 0.045 Å⁻¹ from the zone-boundary point k = (0, 0, 0.5), where time reversal makes them meet, and under 1 meV higher than the band there. Near that point they have no splitting that is linear in k, or one with a coefficient under 0.05 eV Å. The fit gives about 0.017, which is too small to be resolved here.", "Spins at the conduction edge: the band's two branches lie 569 meV apart, with their spins roughly along [1 0 3]. The edge is a valley away from the k-points at which time reversal makes them meet, so it has no linear coefficient. Of such points the band comes nearest to the edge at the zone-boundary point k = (0, 1, 0), 331 meV higher, near which its branches part by 2αk, with α of 1.51 eV Å roughly along [3 0 1] and 0.30 across it."]}, "run_times": {"this_property": ["r²SCAN+SOC single point with band energies (13 atoms, 32 k-points, with a search for the band edges over many further k-points): 55 s on 16 vCPUs (Intel Xeon)."]}}